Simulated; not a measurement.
{"material": "amorphous Al₀.₆Sc₀.₄O₁.₅ on 4H-SiC", "family": "amorphous insulators on GaN and silicon carbide", "design": {"channel": "4H-SiC", "host": "Al", "guest": "Sc", "share": 0.4, "nitrogen": 0}, "what": "one periodic stack of amorphous Al₀.₆Sc₀.₄O₁.₅ and 4H-SiC(0001), with two interfaces", "formula": "Al25Sc17C120H24O75Si120", "method": "Quenched from the melt with the learned potential PET-MAD, and partly relaxed in r²SCAN with the channel's inner planes held. The barriers use this stack's line-up, HSE06 edges for the channel, and dielectric-dependent PBE0 edges for the vibrating glass. The channel is two mirrored halves, whose backs are capped with hydrogen and face each other across a gap.", "check_against_measurements": {"summary": "Barriers for holes were compared with 18 photoemission values from three groups, mostly of simple oxides on GaN. A change of insulator within one group's values was 0.63 eV off, against 1.03 eV for predicting no change, but among the metal oxides alone it was hardly better than predicting no change. Barriers for electrons failed the same check (1.6 eV off, no better than no change), and oxynitrides, the interface's own dipole and the other properties are unchecked.", "properties": {"barrier for holes": {"bar": "missed, with an error in a change of 0.63 eV, where 0.5 was allowed and predicting no change gives 1.03", "least_change_taken_as_resolved": "0.65 eV"}}, "failed": {"barrier for electrons": "an error in a change of 1.63 eV, against a bar of 0.50 and 1.60 for predicting no change"}}, "known_limit": "Against 12 measured cases on GaN and SiC, ten of this method's conduction edges were within about 0.8 eV, as often high as low. MgO's was about 3 eV too low, and that of an oxide of Al and Ti 1.5 eV too high. So a change in the barrier for electrons between insulators was no better than predicting none.", "caveats": ["By our own rule, a cell is partly crystallised if its cations' strongest Bragg peak is over half a perfect crystal's. Glassy ones have 0.15 to 0.4 of it, and some lie between.", "The hybrid's gaps of these glasses can miss those of real films by about 2 eV either way. Silica's is 9.9 eV against a measured 8.9 (Afanas'ev and Stesmans, 2000), and MgO's barriers on GaN are 2.3 eV for holes and 0.1 for electrons, against a measured 1.2 and 2.8 (Supardan and colleagues, 2019)."], "against_photoemission": "This very pair wasn't compared. In the check's Al₂O₃ on 4H-SiC, the insulator's conduction edge over the channel's valence edge is 0.82 eV below one group's measured value, and the barrier for holes is 0.71 eV above one group's measured value. This design may miss by another amount.", "quench_ps": 13.8, "partly_crystallised": false, "strongest_bragg_peak_of_the_cations": 0.279, "barriers_ev": {"electrons": 0.769, "holes": 2.605}, "r2scan_gap_at_one_k_point_ev": 2.793, "largest_force_left_ev_angstrom": 0.068, "structure_from_learned_potential": {"lattice_angstrom": [[9.228, 5.328, 0.0], [-9.228, 5.328, 0.0], [0.0, 0.0, 44.088]], "sites_fractional": [["Si", 0.0078, 0.5031, 0.6239], ["Si", 0.1722, 0.8389, 0.6215], ["Si", 0.9955, 0.9997, 0.6215], ["Si", 0.1614, 0.332, 0.6223], ["Si", 0.335, 0.6755, 0.6222], ["Si", 0.3339, 0.173, 0.6207], ["Si", 0.501, 0.5031, 0.6216], ["Si", 0.6709, 0.8356, 0.6216], ["Si", 0.4992, 0.0022, 0.6215], ["Si", 0.6678, 0.3364, 0.6202], ["Si", 0.8342, 0.6659, 0.6215], ["Si", 0.8363, 0.1729, 0.6203], ["C", 0.1685, 0.671, 0.6076], ["C", 0.3357, 0.0055, 0.6069], ["C", 0.1636, 0.1666, 0.6073], ["C", 0.332, 0.5029, 0.6091], ["C", 0.5038, 0.837, 0.6077], ["C", 0.5012, 0.3376, 0.6068], ["C", 0.6682, 0.668, 0.6071], ["C", 0.8332, 0.0031, 0.6071], ["C", 0.6662, 0.1681, 0.6072], ["C", 0.8385, 0.5021, 0.6082], ["C", 0.0012, 0.8347, 0.6081], ["C", 0.0016, 0.3373, 0.6067], ["Si", 0.1667, 0.667, 0.5648], ["Si", 0.3337, 0.0009, 0.5643], ["Si", 0.1656, 0.1664, 0.5645], ["Si", 0.3328, 0.5005, 0.5652], ["Si", 0.5007, 0.8338, 0.5646], ["Si", 0.5001, 0.3342, 0.5642], ["Si", 0.6667, 0.6666, 0.5644], ["Si", 0.8333, 0.0004, 0.5643], ["Si", 0.6663, 0.1666, 0.5644], ["Si", 0.8349, 0.5006, 0.5649], ["Si", 0.0003, 0.8335, 0.5648], ["Si", 0.0006, 0.3344, 0.5644], ["C", 0.1667, 0.5, 0.5503], ["C", 0.3333, 0.8333, 0.5503], ["C", 0.1667, 1.0, 0.5503], ["C", 0.3333, 0.3333, 0.5503], ["C", 0.5, 0.6667, 0.5503], ["C", 0.5, 0.1667, 0.5503], ["C", 0.6667, 0.5, 0.5503], ["C", 0.8333, 0.8333, 0.5503], ["C", 0.6667, 1.0, 0.5503], ["C", 0.8333, 0.3333, 0.5503], ["C", 0.0, 0.6667, 0.5503], ["C", 0.0, 0.1667, 0.5503], ["Si", 0.1667, 0.5, 0.5074], ["Si", 0.3333, 0.8333, 0.5074], ["Si", 0.1667, 1.0, 0.5074], ["Si", 0.3333, 0.3333, 0.5074], ["Si", 0.5, 0.6667, 0.5074], ["Si", 0.5, 0.1667, 0.5074], ["Si", 0.6667, 0.5, 0.5074], ["Si", 0.8333, 0.8333, 0.5074], ["Si", 0.6667, 1.0, 0.5074], ["Si", 0.8333, 0.3333, 0.5074], ["Si", 0.0, 0.6667, 0.5074], ["Si", 0.0, 0.1667, 0.5074], ["C", 0.1667, 0.6667, 0.4931], ["C", 0.3333, 0.0, 0.4931], ["C", 0.1667, 0.1667, 0.4931], ["C", 0.3333, 0.5, 0.4931], ["C", 0.5, 0.8333, 0.4931], ["C", 0.5, 0.3333, 0.4931], ["C", 0.6667, 0.6667, 0.4931], ["C", 0.8333, 0.0, 0.4931], ["C", 0.6667, 0.1667, 0.4931], ["C", 0.8333, 0.5, 0.4931], ["C", 0.0, 0.8333, 0.4931], ["C", 0.0, 0.3333, 0.4931], ["Si", 0.1667, 0.6667, 0.4502], ["Si", 0.3333, 0.0, 0.4502], ["Si", 0.1667, 0.1667, 0.4502], ["Si", 0.3333, 0.5, 0.4502], ["Si", 0.5, 0.8333, 0.4502], ["Si", 0.5, 0.3333, 0.4502], ["Si", 0.6667, 0.6667, 0.4502], ["Si", 0.8333, 0.0, 0.4502], ["Si", 0.6667, 0.1667, 0.4502], ["Si", 0.8333, 0.5, 0.4502], ["Si", 0.0, 0.8333, 0.4502], ["Si", 0.0, 0.3333, 0.4502], ["C", 1.0, 0.5, 0.4361], ["C", 0.1667, 0.8333, 0.4361], ["C", 0.0, 0.0, 0.4361], ["C", 0.1667, 0.3333, 0.4361], ["C", 0.3333, 0.6667, 0.4361], ["C", 0.3333, 0.1667, 0.4361], ["C", 0.5, 0.5, 0.4361], ["C", 0.6667, 0.8333, 0.4361], ["C", 0.5, 1.0, 0.4361], ["C", 0.6667, 0.3333, 0.4361], ["C", 0.8333, 0.6667, 0.4361], ["C", 0.8333, 0.1667, 0.4361], ["Si", 1.0, 0.5, 0.3931], ["Si", 0.1667, 0.8333, 0.3931], ["Si", 0.0, 0.0, 0.3931], ["Si", 0.1667, 0.3333, 0.3931], ["Si", 0.3333, 0.6667, 0.3931], ["Si", 0.3333, 0.1667, 0.3931], ["Si", 0.5, 0.5, 0.3931], ["Si", 0.6667, 0.8333, 0.3931], ["Si", 0.5, 1.0, 0.3931], ["Si", 0.6667, 0.3333, 0.3931], ["Si", 0.8333, 0.6667, 0.3931], ["Si", 0.8333, 0.1667, 0.3931], ["C", 0.1667, 0.6667, 0.3788], ["C", 0.3333, 0.0, 0.3788], ["C", 0.1667, 0.1667, 0.3788], ["C", 0.3333, 0.5, 0.3788], ["C", 0.5, 0.8333, 0.3788], ["C", 0.5, 0.3333, 0.3788], ["C", 0.6667, 0.6667, 0.3788], ["C", 0.8333, 0.0, 0.3788], ["C", 0.6667, 0.1667, 0.3788], ["C", 0.8333, 0.5, 0.3788], ["C", 0.0, 0.8333, 0.3788], ["C", 0.0, 0.3333, 0.3788], ["H", 0.1667, 0.6667, 0.3546], ["H", 0.3333, 0.0, 0.3546], ["H", 0.1667, 0.1667, 0.3546], ["H", 0.3333, 0.5, 0.3546], ["H", 0.5, 0.8333, 0.3546], ["H", 0.5, 0.3333, 0.3546], ["H", 0.6667, 0.6667, 0.3546], ["H", 0.8333, 0.0, 0.3546], ["H", 0.6667, 0.1667, 0.3546], ["H", 0.8333, 0.5, 0.3546], ["H", 0.0, 0.8333, 0.3546], ["H", 0.0, 0.3333, 0.3546], ["Si", 0.0024, 0.5035, 0.0006], ["Si", 0.168, 0.8353, 0.9997], ["Si", 0.0015, 0.0033, 0.9998], ["Si", 0.1689, 0.3358, 1.0], ["Si", 0.3374, 0.6711, 0.9985], ["Si", 0.3364, 0.1683, 0.001], ["Si", 0.4996, 0.4989, 0.9979], ["Si", 0.6686, 0.8355, 0.9986], ["Si", 0.5006, 0.0002, 0.0001], ["Si", 0.6699, 0.3354, 0.0003], ["Si", 0.8369, 0.6689, 0.9991], ["Si", 0.8379, 0.171, 0.0007], ["C", 0.1696, 0.6697, 0.0136], ["C", 0.3336, 0.0001, 0.0145], ["C", 0.1685, 0.1686, 0.014], ["C", 0.3352, 0.5024, 0.0132], ["C", 0.5029, 0.8351, 0.0137], ["C", 0.5028, 0.3353, 0.0139], ["C", 0.6676, 0.6668, 0.0125], ["C", 0.8351, 0.0022, 0.0138], ["C", 0.6691, 0.1681, 0.0142], ["C", 0.8348, 0.5024, 0.0142], ["C", 0.0016, 0.8364, 0.0139], ["C", 0.0038, 0.3373, 0.0146], ["Si", 0.1674, 0.6673, 0.0568], ["Si", 0.3331, 0.9997, 0.0572], ["Si", 0.1668, 0.1668, 0.0571], ["Si", 0.3338, 0.5006, 0.0565], ["Si", 0.5006, 0.8335, 0.0567], ["Si", 0.5007, 0.334, 0.057], ["Si", 0.6666, 0.6664, 0.0562], ["Si", 0.8334, 0.0001, 0.0569], ["Si", 0.667, 0.1667, 0.0571], ["Si", 0.8333, 0.5005, 0.0571], ["Si", 0.0002, 0.834, 0.0569], ["Si", 0.0009, 0.3343, 0.0573], ["C", 0.1667, 0.5, 0.0713], ["C", 0.3333, 0.8333, 0.0713], ["C", 0.1667, 1.0, 0.0713], ["C", 0.3333, 0.3333, 0.0713], ["C", 0.5, 0.6667, 0.0713], ["C", 0.5, 0.1667, 0.0713], ["C", 0.6667, 0.5, 0.0713], ["C", 0.8333, 0.8333, 0.0713], ["C", 0.6667, 1.0, 0.0713], ["C", 0.8333, 0.3333, 0.0713], ["C", 0.0, 0.6667, 0.0713], ["C", 0.0, 0.1667, 0.0713], ["Si", 0.1667, 0.5, 0.1142], ["Si", 0.3333, 0.8333, 0.1142], ["Si", 0.1667, 1.0, 0.1142], ["Si", 0.3333, 0.3333, 0.1142], ["Si", 0.5, 0.6667, 0.1142], ["Si", 0.5, 0.1667, 0.1142], ["Si", 0.6667, 0.5, 0.1142], ["Si", 0.8333, 0.8333, 0.1142], ["Si", 0.6667, 1.0, 0.1142], ["Si", 0.8333, 0.3333, 0.1142], ["Si", 0.0, 0.6667, 0.1142], ["Si", 0.0, 0.1667, 0.1142], ["C", 0.1667, 0.6667, 0.1285], ["C", 0.3333, 0.0, 0.1285], ["C", 0.1667, 0.1667, 0.1285], ["C", 0.3333, 0.5, 0.1285], ["C", 0.5, 0.8333, 0.1285], ["C", 0.5, 0.3333, 0.1285], ["C", 0.6667, 0.6667, 0.1285], ["C", 0.8333, 0.0, 0.1285], ["C", 0.6667, 0.1667, 0.1285], ["C", 0.8333, 0.5, 0.1285], ["C", 0.0, 0.8333, 0.1285], ["C", 0.0, 0.3333, 0.1285], ["Si", 0.1667, 0.6667, 0.1713], ["Si", 0.3333, 0.0, 0.1713], ["Si", 0.1667, 0.1667, 0.1713], ["Si", 0.3333, 0.5, 0.1713], ["Si", 0.5, 0.8333, 0.1713], ["Si", 0.5, 0.3333, 0.1713], ["Si", 0.6667, 0.6667, 0.1713], ["Si", 0.8333, 0.0, 0.1713], ["Si", 0.6667, 0.1667, 0.1713], ["Si", 0.8333, 0.5, 0.1713], ["Si", 0.0, 0.8333, 0.1713], ["Si", 0.0, 0.3333, 0.1713], ["C", 1.0, 0.5, 0.1855], ["C", 0.1667, 0.8333, 0.1855], ["C", 0.0, 0.0, 0.1855], ["C", 0.1667, 0.3333, 0.1855], ["C", 0.3333, 0.6667, 0.1855], ["C", 0.3333, 0.1667, 0.1855], ["C", 0.5, 0.5, 0.1855], ["C", 0.6667, 0.8333, 0.1855], ["C", 0.5, 1.0, 0.1855], ["C", 0.6667, 0.3333, 0.1855], ["C", 0.8333, 0.6667, 0.1855], ["C", 0.8333, 0.1667, 0.1855], ["Si", 1.0, 0.5, 0.2284], ["Si", 0.1667, 0.8333, 0.2284], ["Si", 0.0, 0.0, 0.2284], ["Si", 0.1667, 0.3333, 0.2284], ["Si", 0.3333, 0.6667, 0.2284], ["Si", 0.3333, 0.1667, 0.2284], ["Si", 0.5, 0.5, 0.2284], ["Si", 0.6667, 0.8333, 0.2284], ["Si", 0.5, 1.0, 0.2284], ["Si", 0.6667, 0.3333, 0.2284], ["Si", 0.8333, 0.6667, 0.2284], ["Si", 0.8333, 0.1667, 0.2284], ["C", 0.1667, 0.6667, 0.2427], ["C", 0.3333, 0.0, 0.2427], ["C", 0.1667, 0.1667, 0.2427], ["C", 0.3333, 0.5, 0.2427], ["C", 0.5, 0.8333, 0.2427], ["C", 0.5, 0.3333, 0.2427], ["C", 0.6667, 0.6667, 0.2427], ["C", 0.8333, 0.0, 0.2427], ["C", 0.6667, 0.1667, 0.2427], ["C", 0.8333, 0.5, 0.2427], ["C", 0.0, 0.8333, 0.2427], ["C", 0.0, 0.3333, 0.2427], ["H", 0.1667, 0.6667, 0.267], ["H", 0.3333, 0.0, 0.267], ["H", 0.1667, 0.1667, 0.267], ["H", 0.3333, 0.5, 0.267], ["H", 0.5, 0.8333, 0.267], ["H", 0.5, 0.3333, 0.267], ["H", 0.6667, 0.6667, 0.267], ["H", 0.8333, 0.0, 0.267], ["H", 0.6667, 0.1667, 0.267], ["H", 0.8333, 0.5, 0.267], ["H", 0.0, 0.8333, 0.267], ["H", 0.0, 0.3333, 0.267], ["O", 0.196, 0.8594, 0.6584], ["Sc", 0.6676, 0.1634, 0.6819], ["O", 0.0127, 0.8281, 0.9149], ["O", 0.8922, 0.5138, 0.9147], ["O", 0.4907, 0.3971, 0.7153], ["O", 0.8604, 0.0301, 0.9104], ["O", 0.1253, 0.3693, 0.7906], ["O", 0.6672, 0.3362, 0.6572], ["O", 0.3099, 0.5242, 0.7007], ["O", 0.5153, 0.8666, 0.903], ["O", 0.3404, 0.0217, 0.7093], ["O", 0.375, 0.5732, 0.9076], ["O", 0.7161, 0.7034, 0.8933], ["Al", 0.2892, 0.2801, 0.8487], ["O", 0.3747, 0.1703, 0.8496], ["Sc", 0.1925, 0.0168, 0.9344], ["O", 0.6237, 0.1872, 0.8186], ["O", 0.1475, 0.1598, 0.7061], ["Al", 0.7738, 0.4091, 0.745], ["O", 0.0354, 0.3764, 0.7184], ["O", 0.1385, 0.1643, 0.9138], ["Sc", 0.0258, 0.4948, 0.8864], ["O", 0.1122, 0.2613, 0.859], ["O", 0.4938, 0.0022, 0.6591], ["Al", 0.0727, 0.3636, 0.8312], ["Al", 0.2346, 0.8722, 0.7835], ["Al", 0.83, 0.8089, 0.6813], ["Sc", 0.4629, 0.1884, 0.7437], ["O", 0.8255, 0.6631, 0.6591], ["O", 0.6886, 0.1824, 0.9216], ["O", 0.9865, 0.8604, 0.7071], ["Al", 0.5275, 0.8939, 0.8618], ["Al", 0.2869, 0.3347, 0.7885], ["O", 0.681, 0.8631, 0.7576], ["Al", 0.0676, 0.9918, 0.8199], ["O", 0.8664, 0.5708, 0.725], ["O", 0.5978, 0.0851, 0.7558], ["Sc", 0.1779, 0.0146, 0.6825], ["O", 0.9615, 0.9416, 0.7869], ["Al", 0.1457, 0.5324, 0.6929], ["O", 0.3431, 0.1656, 0.9637], ["Sc", 0.3645, 0.6178, 0.8092], ["O", 0.861, 0.1919, 0.9636], ["Al", 0.0338, 0.7329, 0.7232], ["O", 0.0021, 0.0132, 0.9615], ["O", 0.9158, 0.345, 0.8475], ["Sc", 0.5772, 0.5523, 0.7484], ["Al", 0.7308, 0.2361, 0.8527], ["O", 0.9755, 0.9828, 0.6592], ["Sc", 0.3194, 0.3487, 0.6877], ["O", 0.1813, 0.6818, 0.9113], ["Al", 0.002, 0.188, 0.9399], ["O", 0.3443, 0.6804, 0.962], ["O", 0.1212, 0.8498, 0.7538], ["Al", 0.6927, 0.0338, 0.9074], ["O", 0.6772, 0.68, 0.7068], ["O", 0.3443, 0.7056, 0.6591], ["O", 0.2739, 0.739, 0.796], ["O", 0.6283, 0.4054, 0.765], ["Al", 0.8484, 0.3483, 0.9383], ["O", 0.9916, 0.5066, 0.9634], ["O", 0.509, 0.7371, 0.8442], ["O", 0.6674, 0.2966, 0.7145], ["Sc", 0.1023, 0.0438, 0.7477], ["Al", 0.3381, 0.8611, 0.6877], ["O", 0.5022, 0.5028, 0.6592], ["Al", 0.6215, 0.9571, 0.7344], ["O", 0.3263, 0.1868, 0.6576], ["O", 0.6809, 0.8394, 0.9616], ["O", 0.8567, 0.3359, 0.7681], ["O", 0.2902, 0.2206, 0.7587], ["Al", 0.4315, 0.0837, 0.8236], ["O", 0.6734, 0.3253, 0.9626], ["Sc", 0.8148, 0.8153, 0.9357], ["O", 0.9896, 0.9629, 0.8574], ["Al", 0.7136, 0.1722, 0.7867], ["O", 0.3769, 0.0522, 0.7854], ["O", 0.1452, 0.317, 0.6592], ["O", 0.8561, 0.6798, 0.9617], ["O", 0.4084, 0.5204, 0.7723], ["Sc", 0.1944, 0.7431, 0.8401], ["Al", 0.4814, 0.2484, 0.8826], ["Sc", 0.5149, 0.5961, 0.876], ["O", 0.4067, 0.1269, 0.9128], ["O", 0.1465, 0.8809, 0.8178], ["Al", 0.5336, 0.1611, 0.943], ["O", 0.1624, 0.3229, 0.9621], ["Al", 0.0067, 0.3136, 0.7572], ["O", 0.193, 0.1758, 0.8141], ["Sc", 0.6749, 0.4815, 0.6888], ["O", 0.3716, 0.4366, 0.8261], ["O", 0.9848, 0.322, 0.9151], ["Sc", 0.9128, 0.7519, 0.8761], ["Sc", 0.9695, 0.1819, 0.6941], ["O", 0.1924, 0.5484, 0.8422], ["O", 0.6913, 0.0599, 0.8667], ["O", 0.1705, 0.7035, 0.7066], ["Al", 0.8368, 0.9921, 0.7762], ["O", 0.4939, 0.0058, 0.9634], ["O", 0.4831, 0.4813, 0.961], ["Sc", 0.3311, 0.3903, 0.9308], ["O", 0.3986, 0.9285, 0.846], ["O", 0.8139, 0.1011, 0.8015], ["Al", 0.0109, 0.1065, 0.8827], ["O", 0.4768, 0.846, 0.7099], ["Sc", 0.4999, 0.6908, 0.6872], ["Al", 0.024, 0.6705, 0.938], ["O", 0.8402, 0.1856, 0.6573], ["O", 0.9643, 0.1315, 0.7492], ["O", 0.6574, 0.3217, 0.8728], ["O", 0.0314, 0.5051, 0.6603], ["O", 0.411, 0.3709, 0.8846], ["O", 0.1573, 0.8324, 0.9619], ["Al", 0.355, 0.7168, 0.9237], ["O", 0.7575, 0.0696, 0.7076], ["O", 0.0029, 0.6498, 0.8592], ["O", 0.6836, 0.8269, 0.6589]]}, "structure_after_r2scan": {"lattice_angstrom": [[9.228, 5.328, 0.0], [-9.228, 5.328, 0.0], [0.0, 0.0, 44.088]], "sites_fractional": [["Si", 0.006, 0.5001, 0.6239], ["Si", 0.17, 0.8354, 0.6214], ["Si", 0.9938, 0.997, 0.6215], ["Si", 0.1597, 0.3293, 0.6223], ["Si", 0.3332, 0.6727, 0.6222], ["Si", 0.3323, 0.17, 0.6209], ["Si", 0.4992, 0.5001, 0.6217], ["Si", 0.6691, 0.8329, 0.6217], ["Si", 0.4972, 0.9991, 0.6215], ["Si", 0.6665, 0.3337, 0.6203], ["Si", 0.8322, 0.663, 0.6216], ["Si", 0.8348, 0.1701, 0.6203], ["C", 0.1668, 0.6683, 0.6076], ["C", 0.3338, 0.0028, 0.607], ["C", 0.1625, 0.1644, 0.6075], ["C", 0.3306, 0.5006, 0.6093], ["C", 0.5023, 0.8345, 0.6078], ["C", 0.4998, 0.335, 0.607], ["C", 0.6666, 0.6656, 0.6072], ["C", 0.8317, 0.0006, 0.6071], ["C", 0.6649, 0.1657, 0.6073], ["C", 0.8369, 0.4997, 0.6083], ["C", 0.9995, 0.8322, 0.6083], ["C", 0.0001, 0.3347, 0.6068], ["Si", 0.1664, 0.6665, 0.5648], ["Si", 0.3335, 0.0006, 0.5644], ["Si", 0.1653, 0.1659, 0.5646], ["Si", 0.3325, 0.5001, 0.5653], ["Si", 0.5006, 0.8335, 0.5647], ["Si", 0.4999, 0.3337, 0.5643], ["Si", 0.6664, 0.6662, 0.5645], ["Si", 0.833, 0.0001, 0.5644], ["Si", 0.666, 0.1661, 0.5644], ["Si", 0.8347, 0.5001, 0.5649], ["Si", 0.0, 0.833, 0.5648], ["Si", 0.0003, 0.334, 0.5644], ["C", 0.1667, 0.5, 0.5503], ["C", 0.3333, 0.8333, 0.5503], ["C", 0.1667, 1.0, 0.5503], ["C", 0.3333, 0.3333, 0.5503], ["C", 0.5, 0.6667, 0.5503], ["C", 0.5, 0.1667, 0.5503], ["C", 0.6667, 0.5, 0.5503], ["C", 0.8333, 0.8333, 0.5503], ["C", 0.6667, 1.0, 0.5503], ["C", 0.8333, 0.3333, 0.5503], ["C", 0.0, 0.6667, 0.5503], ["C", 0.0, 0.1667, 0.5503], ["Si", 0.1667, 0.5, 0.5074], ["Si", 0.3333, 0.8333, 0.5074], ["Si", 0.1667, 1.0, 0.5074], ["Si", 0.3333, 0.3333, 0.5074], ["Si", 0.5, 0.6667, 0.5074], ["Si", 0.5, 0.1667, 0.5074], ["Si", 0.6667, 0.5, 0.5074], ["Si", 0.8333, 0.8333, 0.5074], ["Si", 0.6667, 1.0, 0.5074], ["Si", 0.8333, 0.3333, 0.5074], ["Si", 0.0, 0.6667, 0.5074], ["Si", 0.0, 0.1667, 0.5074], ["C", 0.1667, 0.6667, 0.4931], ["C", 0.3333, 0.0, 0.4931], ["C", 0.1667, 0.1667, 0.4931], ["C", 0.3333, 0.5, 0.4931], ["C", 0.5, 0.8333, 0.4931], ["C", 0.5, 0.3333, 0.4931], ["C", 0.6667, 0.6667, 0.4931], ["C", 0.8333, 0.0, 0.4931], ["C", 0.6667, 0.1667, 0.4931], ["C", 0.8333, 0.5, 0.4931], ["C", 0.0, 0.8333, 0.4931], ["C", 0.0, 0.3333, 0.4931], ["Si", 0.1667, 0.6667, 0.4502], ["Si", 0.3333, 0.0, 0.4502], ["Si", 0.1667, 0.1667, 0.4502], ["Si", 0.3333, 0.5, 0.4502], ["Si", 0.5, 0.8333, 0.4502], ["Si", 0.5, 0.3333, 0.4502], ["Si", 0.6667, 0.6667, 0.4502], ["Si", 0.8333, 0.0, 0.4502], ["Si", 0.6667, 0.1667, 0.4502], ["Si", 0.8333, 0.5, 0.4502], ["Si", 0.0, 0.8333, 0.4502], ["Si", 0.0, 0.3333, 0.4502], ["C", 1.0, 0.5, 0.4361], ["C", 0.1667, 0.8333, 0.4361], ["C", 0.0, 0.0, 0.4361], ["C", 0.1667, 0.3333, 0.4361], ["C", 0.3333, 0.6667, 0.4361], ["C", 0.3333, 0.1667, 0.4361], ["C", 0.5, 0.5, 0.4361], ["C", 0.6667, 0.8333, 0.4361], ["C", 0.5, 1.0, 0.4361], ["C", 0.6667, 0.3333, 0.4361], ["C", 0.8333, 0.6667, 0.4361], ["C", 0.8333, 0.1667, 0.4361], ["Si", 1.0, 0.5, 0.3931], ["Si", 0.1667, 0.8333, 0.3931], ["Si", 0.0, 0.0, 0.3931], ["Si", 0.1667, 0.3333, 0.3931], ["Si", 0.3333, 0.6667, 0.3931], ["Si", 0.3333, 0.1667, 0.3931], ["Si", 0.5, 0.5, 0.3931], ["Si", 0.6667, 0.8333, 0.3931], ["Si", 0.5, 1.0, 0.3931], ["Si", 0.6667, 0.3333, 0.3931], ["Si", 0.8333, 0.6667, 0.3931], ["Si", 0.8333, 0.1667, 0.3931], ["C", 0.1667, 0.6667, 0.3788], ["C", 0.3333, 0.0, 0.3788], ["C", 0.1667, 0.1667, 0.3788], ["C", 0.3333, 0.5, 0.3788], ["C", 0.5, 0.8333, 0.3788], ["C", 0.5, 0.3333, 0.3788], ["C", 0.6667, 0.6667, 0.3788], ["C", 0.8333, 0.0, 0.3788], ["C", 0.6667, 0.1667, 0.3788], ["C", 0.8333, 0.5, 0.3788], ["C", 0.0, 0.8333, 0.3788], ["C", 0.0, 0.3333, 0.3788], ["H", 0.1667, 0.6667, 0.3546], ["H", 0.3333, 0.0, 0.3546], ["H", 0.1667, 0.1667, 0.3546], ["H", 0.3333, 0.5, 0.3546], ["H", 0.5, 0.8333, 0.3546], ["H", 0.5, 0.3333, 0.3546], ["H", 0.6667, 0.6667, 0.3546], ["H", 0.8333, 0.0, 0.3546], ["H", 0.6667, 0.1667, 0.3546], ["H", 0.8333, 0.5, 0.3546], ["H", 0.0, 0.8333, 0.3546], ["H", 0.0, 0.3333, 0.3546], ["Si", 0.0004, 0.5001, 0.001], ["Si", 0.1656, 0.8316, 1.0], ["Si", 0.9992, 1.0, 0.0001], ["Si", 0.1666, 0.3325, 0.0003], ["Si", 0.3353, 0.6681, 0.9988], ["Si", 0.3322, 0.1659, 0.0009], ["Si", 0.498, 0.4964, 0.9983], ["Si", 0.6668, 0.8328, 0.9988], ["Si", 0.4982, 0.9976, 0.0004], ["Si", 0.6677, 0.3315, 0.0002], ["Si", 0.8348, 0.6655, 0.9995], ["Si", 0.8362, 0.1679, 0.0011], ["C", 0.1677, 0.6668, 0.0139], ["C", 0.3314, 0.9983, 0.0144], ["C", 0.1656, 0.1659, 0.0145], ["C", 0.3334, 0.4998, 0.0133], ["C", 0.5011, 0.8328, 0.0138], ["C", 0.5009, 0.3322, 0.0138], ["C", 0.666, 0.6644, 0.0127], ["C", 0.8332, 0.9994, 0.014], ["C", 0.6674, 0.1652, 0.0144], ["C", 0.8326, 0.499, 0.0143], ["C", 0.9998, 0.8335, 0.014], ["C", 0.002, 0.3347, 0.0148], ["Si", 0.1671, 0.6668, 0.0569], ["Si", 0.3326, 0.9993, 0.0571], ["Si", 0.1662, 0.1663, 0.0572], ["Si", 0.3333, 0.5, 0.0565], ["Si", 0.5003, 0.8331, 0.0567], ["Si", 0.5004, 0.3333, 0.0568], ["Si", 0.6662, 0.6659, 0.0563], ["Si", 0.833, 0.9996, 0.057], ["Si", 0.6668, 0.1662, 0.0571], ["Si", 0.8327, 0.4998, 0.0571], ["Si", 0.9999, 0.8336, 0.0569], ["Si", 0.0007, 0.3339, 0.0574], ["C", 0.1667, 0.5, 0.0713], ["C", 0.3333, 0.8333, 0.0713], ["C", 0.1667, 1.0, 0.0713], ["C", 0.3333, 0.3333, 0.0713], ["C", 0.5, 0.6667, 0.0713], ["C", 0.5, 0.1667, 0.0713], ["C", 0.6667, 0.5, 0.0713], ["C", 0.8333, 0.8333, 0.0713], ["C", 0.6667, 1.0, 0.0713], ["C", 0.8333, 0.3333, 0.0713], ["C", 0.0, 0.6667, 0.0713], ["C", 0.0, 0.1667, 0.0713], ["Si", 0.1667, 0.5, 0.1142], ["Si", 0.3333, 0.8333, 0.1142], ["Si", 0.1667, 1.0, 0.1142], ["Si", 0.3333, 0.3333, 0.1142], ["Si", 0.5, 0.6667, 0.1142], ["Si", 0.5, 0.1667, 0.1142], ["Si", 0.6667, 0.5, 0.1142], ["Si", 0.8333, 0.8333, 0.1142], ["Si", 0.6667, 1.0, 0.1142], ["Si", 0.8333, 0.3333, 0.1142], ["Si", 0.0, 0.6667, 0.1142], ["Si", 0.0, 0.1667, 0.1142], ["C", 0.1667, 0.6667, 0.1285], ["C", 0.3333, 0.0, 0.1285], ["C", 0.1667, 0.1667, 0.1285], ["C", 0.3333, 0.5, 0.1285], ["C", 0.5, 0.8333, 0.1285], ["C", 0.5, 0.3333, 0.1285], ["C", 0.6667, 0.6667, 0.1285], ["C", 0.8333, 0.0, 0.1285], ["C", 0.6667, 0.1667, 0.1285], ["C", 0.8333, 0.5, 0.1285], ["C", 0.0, 0.8333, 0.1285], ["C", 0.0, 0.3333, 0.1285], ["Si", 0.1667, 0.6667, 0.1713], ["Si", 0.3333, 0.0, 0.1713], ["Si", 0.1667, 0.1667, 0.1713], ["Si", 0.3333, 0.5, 0.1713], ["Si", 0.5, 0.8333, 0.1713], ["Si", 0.5, 0.3333, 0.1713], ["Si", 0.6667, 0.6667, 0.1713], ["Si", 0.8333, 0.0, 0.1713], ["Si", 0.6667, 0.1667, 0.1713], ["Si", 0.8333, 0.5, 0.1713], ["Si", 0.0, 0.8333, 0.1713], ["Si", 0.0, 0.3333, 0.1713], ["C", 1.0, 0.5, 0.1855], ["C", 0.1667, 0.8333, 0.1855], ["C", 0.0, 0.0, 0.1855], ["C", 0.1667, 0.3333, 0.1855], ["C", 0.3333, 0.6667, 0.1855], ["C", 0.3333, 0.1667, 0.1855], ["C", 0.5, 0.5, 0.1855], ["C", 0.6667, 0.8333, 0.1855], ["C", 0.5, 1.0, 0.1855], ["C", 0.6667, 0.3333, 0.1855], ["C", 0.8333, 0.6667, 0.1855], ["C", 0.8333, 0.1667, 0.1855], ["Si", 1.0, 0.5, 0.2284], ["Si", 0.1667, 0.8333, 0.2284], ["Si", 0.0, 0.0, 0.2284], ["Si", 0.1667, 0.3333, 0.2284], ["Si", 0.3333, 0.6667, 0.2284], ["Si", 0.3333, 0.1667, 0.2284], ["Si", 0.5, 0.5, 0.2284], ["Si", 0.6667, 0.8333, 0.2284], ["Si", 0.5, 1.0, 0.2284], ["Si", 0.6667, 0.3333, 0.2284], ["Si", 0.8333, 0.6667, 0.2284], ["Si", 0.8333, 0.1667, 0.2284], ["C", 0.1667, 0.6667, 0.2427], ["C", 0.3333, 0.0, 0.2427], ["C", 0.1667, 0.1667, 0.2427], ["C", 0.3333, 0.5, 0.2427], ["C", 0.5, 0.8333, 0.2427], ["C", 0.5, 0.3333, 0.2427], ["C", 0.6667, 0.6667, 0.2427], ["C", 0.8333, 0.0, 0.2427], ["C", 0.6667, 0.1667, 0.2427], ["C", 0.8333, 0.5, 0.2427], ["C", 0.0, 0.8333, 0.2427], ["C", 0.0, 0.3333, 0.2427], ["H", 0.1667, 0.6667, 0.267], ["H", 0.3333, 0.0, 0.267], ["H", 0.1667, 0.1667, 0.267], ["H", 0.3333, 0.5, 0.267], ["H", 0.5, 0.8333, 0.267], ["H", 0.5, 0.3333, 0.267], ["H", 0.6667, 0.6667, 0.267], ["H", 0.8333, 0.0, 0.267], ["H", 0.6667, 0.1667, 0.267], ["H", 0.8333, 0.5, 0.267], ["H", 0.0, 0.8333, 0.267], ["H", 0.0, 0.3333, 0.267], ["O", 0.1914, 0.8524, 0.6586], ["Sc", 0.6643, 0.1562, 0.6818], ["O", 0.0071, 0.8158, 0.9151], ["O", 0.8885, 0.5032, 0.9151], ["O", 0.4858, 0.3874, 0.715], ["O", 0.855, 0.0172, 0.9104], ["O", 0.1172, 0.3533, 0.7907], ["O", 0.6651, 0.3305, 0.6574], ["O", 0.3058, 0.5176, 0.7011], ["O", 0.5088, 0.8511, 0.9033], ["O", 0.3321, 0.0104, 0.7098], ["O", 0.3676, 0.5561, 0.9087], ["O", 0.7085, 0.6882, 0.8939], ["Al", 0.2806, 0.2631, 0.8487], ["O", 0.3648, 0.1517, 0.8502], ["Sc", 0.1882, 0.0068, 0.9351], ["O", 0.6141, 0.173, 0.8187], ["O", 0.1433, 0.1525, 0.7064], ["Al", 0.7666, 0.3972, 0.7447], ["O", 0.0298, 0.3656, 0.7183], ["O", 0.1319, 0.1506, 0.914], ["Sc", 0.0212, 0.4814, 0.8867], ["O", 0.1042, 0.2446, 0.8592], ["O", 0.4903, 0.997, 0.6592], ["Al", 0.0631, 0.3459, 0.8313], ["Al", 0.2251, 0.854, 0.7831], ["Al", 0.8241, 0.8022, 0.6813], ["Sc", 0.4543, 0.1718, 0.7439], ["O", 0.8223, 0.6583, 0.6593], ["O", 0.6907, 0.1714, 0.9213], ["O", 0.9808, 0.8522, 0.7071], ["Al", 0.5185, 0.8771, 0.8619], ["Al", 0.2783, 0.3175, 0.7887], ["O", 0.6722, 0.8544, 0.7582], ["Al", 0.0603, 0.9752, 0.8199], ["O", 0.8585, 0.5597, 0.7247], ["O", 0.5914, 0.0755, 0.7558], ["Sc", 0.1737, 0.008, 0.6822], ["O", 0.9518, 0.9271, 0.7875], ["Al", 0.1401, 0.5223, 0.6929], ["O", 0.3288, 0.1644, 0.9636], ["Sc", 0.3561, 0.6005, 0.8092], ["O", 0.8603, 0.1866, 0.964], ["Al", 0.0264, 0.7219, 0.7226], ["O", 0.9982, 0.0067, 0.9618], ["O", 0.9081, 0.3296, 0.8482], ["Sc", 0.5685, 0.5366, 0.7482], ["Al", 0.7225, 0.2211, 0.8526], ["O", 0.9731, 0.9789, 0.6594], ["Sc", 0.3152, 0.3415, 0.6876], ["O", 0.1755, 0.6694, 0.9119], ["Al", 0.9996, 0.1781, 0.9404], ["O", 0.3411, 0.6757, 0.9624], ["O", 0.1101, 0.8341, 0.754], ["Al", 0.6871, 0.0188, 0.9071], ["O", 0.6722, 0.673, 0.7069], ["O", 0.3411, 0.701, 0.6592], ["O", 0.263, 0.7196, 0.7956], ["O", 0.6212, 0.3924, 0.7651], ["Al", 0.8495, 0.3393, 0.9389], ["O", 0.9899, 0.5005, 0.9637], ["O", 0.4993, 0.7194, 0.8448], ["O", 0.6602, 0.2854, 0.7145], ["Sc", 0.093, 0.0289, 0.7474], ["Al", 0.3323, 0.851, 0.687], ["O", 0.4988, 0.498, 0.6595], ["Al", 0.6163, 0.9485, 0.7343], ["O", 0.3231, 0.1806, 0.6579], ["O", 0.6795, 0.8348, 0.9618], ["O", 0.8499, 0.3247, 0.7682], ["O", 0.2829, 0.2046, 0.7589], ["Al", 0.4217, 0.0661, 0.8236], ["O", 0.6719, 0.3175, 0.9624], ["Sc", 0.8084, 0.8039, 0.9359], ["O", 0.9841, 0.9461, 0.8578], ["Al", 0.7063, 0.1614, 0.7868], ["O", 0.3675, 0.0335, 0.7855], ["O", 0.1424, 0.3129, 0.6594], ["O", 0.8522, 0.6729, 0.9621], ["O", 0.4021, 0.5033, 0.7729], ["Sc", 0.1853, 0.7256, 0.8395], ["Al", 0.4747, 0.2345, 0.8825], ["Sc", 0.5058, 0.5794, 0.8766], ["O", 0.4061, 0.119, 0.9138], ["O", 0.1371, 0.863, 0.8175], ["Al", 0.5399, 0.1544, 0.942], ["O", 0.1595, 0.3161, 0.9624], ["Al", 0.9991, 0.3009, 0.7571], ["O", 0.1863, 0.1591, 0.8142], ["Sc", 0.671, 0.4747, 0.6884], ["O", 0.3629, 0.4205, 0.8265], ["O", 0.9845, 0.3133, 0.9158], ["Sc", 0.9047, 0.7342, 0.8766], ["Sc", 0.9655, 0.173, 0.6931], ["O", 0.1841, 0.5313, 0.8424], ["O", 0.6814, 0.0441, 0.8666], ["O", 0.1649, 0.6936, 0.7066], ["Al", 0.8296, 0.9806, 0.7767], ["O", 0.4901, 0.0026, 0.9638], ["O", 0.4829, 0.4787, 0.9615], ["Sc", 0.3295, 0.3726, 0.9324], ["O", 0.3896, 0.9113, 0.8461], ["O", 0.8071, 0.091, 0.8017], ["Al", 0.0047, 0.0898, 0.8828], ["O", 0.4718, 0.8388, 0.7098], ["Sc", 0.4958, 0.6838, 0.6869], ["Al", 0.0211, 0.6612, 0.9381], ["O", 0.8369, 0.1791, 0.6573], ["O", 0.9582, 0.1189, 0.7498], ["O", 0.6503, 0.3074, 0.8727], ["O", 0.0282, 0.4992, 0.6603], ["O", 0.4038, 0.3555, 0.8849], ["O", 0.1533, 0.8256, 0.9622], ["Al", 0.3483, 0.7009, 0.924], ["O", 0.754, 0.0619, 0.7079], ["O", 0.9965, 0.6344, 0.8596], ["O", 0.6806, 0.8225, 0.6592]]}, "definitions": "The barrier for holes is the channel's valence edge less the insulator's, and that for electrons is the insulator's conduction edge less the channel's. By our own rule, the glass's valence edge passes over one filled level for every 20 anions, which in oxides usually puts it 0.2 to 0.7 eV under the highest, and with nitrogen can put it further. Its conduction edge passes over up to as many empty levels that are spread over fewer than ten atoms.", "run_times": ["r²SCAN and HSE06 on the channel's crystal (8 atoms): 8 s on 16 vCPUs (Intel Xeon).", "melt, quench and vibrations of the glass with PET-MAD, 6 runs (120 atoms): 1,468 to 2,858 s each on 4 vCPUs (AMD EPYC, Intel Xeon).", "r²SCAN relaxation of the glass in the DFT code, 6 runs (120 atoms): 139 to 681 s each on 16 vCPUs (AMD EPYC).", "levels of the glass in the DFT code, once with HSE06 and twice with dielectric-dependent PBE0, 6 runs (120 atoms): 236 to 462 s each on 16 vCPUs (AMD EPYC, Intel Xeon).", "melt and quench of the insulator on the channel with PET-MAD, 10 runs (285 atoms): 1,368 to 2,111 s each on 16 vCPUs (AMD EPYC).", "r²SCAN relaxation of the stack in the DFT code, 10 runs (381 atoms): 144 to 505 s each on 16 vCPUs (AMD EPYC, Intel Xeon)."]}